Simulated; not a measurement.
{"formula": "IrPdPt6", "space_group": "P4/mmm", "property": "magnetic ground state among collinear orders", "method": {"name": "r²SCAN", "program": "dft", "known_error": "On metals with no moment on V to Ni or in an f shell in our tests, it told rightly whether a magnet has a net moment or is an antiferromagnet in 4 of 7, gave moments to 7 of 18 that have no magnetic order, and made weak magnets' moments several times too large. Its competing phases and elements may have used any of our builds. Put on one zero, their energies agreed within 0.13 meV per atom in nine of ten, but about one magnetic run in fifty ended in another state."}, "notes": ["The moments are spins alone, and a site's is that within a sphere whose radius is about 0.4 of its atom's shortest bond.", "A label such as Pt1 counts that element's sites, in the structure's order.", "The polarisation is averaged over about 0.1 eV."], "caution": "Some of these results are doubtful; see the notes after them.", "values": {"magnetic_order": "ferromagnetic", "kind_of_order_is_decided_in_this_method": true, "net_moment_μB_per_formula_unit": 2.35, "magnetisation_T": 0.23, "site_moments_μB": {"Ir": 0.61, "Pd": 0.19, "Pt1": 0.25, "Pt2": 0.34, "Pt3": 0.26}, "spin_polarisation_at_fermi_level_percent": 5, "list_of_orders": [{"order": "parallel spins (0.4 μB on Ir)", "energy_meV_per_magnetic_atom": 0}, {"order": "no moments", "energy_meV_per_magnetic_atom": 2.7}]}, "structure": {"cell": {"a": 3.926, "c": 7.841}, "sites": [["Ir", "1a", 0, 0, 0], ["Pd", "1b", 0, 0, 0.5], ["Pt", "1c", 0.5, 0.5, 0], ["Pt", "1d", 0.5, 0.5, 0.5], ["Pt", "4i", 0, 0.5, 0.2469]], "relaxed_in": "r²SCAN", "starting_structure": "a calculated one from the Alexandria database"}, "ground_state": {"method": "r²SCAN", "program": "dft", "energy_above_hull_meV_per_atom": 37}, "notes_on_the_results": {"notes": ["By their coarse meshes of k-points, the list's energies can be several meV off.", "DFT often gives a metal weak moments that the real one lacks, so this one's may not be real.", "This is the lowest state found from seven collinear starts. The list's distances and energies, per magnetic atom, are from rougher runs with fewer k-points, on the structure relaxed from parallel spins. With the full k-points, and relaxed only where that promised a gain, the best other state lies 11.0 meV per magnetic atom higher. The atoms that count as magnetic here are all of the Ir and 1/6 of the Pt.", "Its bands and formation energy have no values with spin–orbit coupling, since the further runs for that didn't find the crystal's magnetic state again.", "The ground state leaves out spin–orbit coupling, which is strong on Ir, and can change or remove the moments, and with them the order and any gap."]}}